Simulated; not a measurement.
{"formula": "MgZrN2", "space_group": "I4_1/amd", "property": "vacancy", "of": {"defect": "Zr vacancy", "ends_as": "Mg on Zr's site beside a vacancy of Mg", "charge": 0}, "method": {"name": "r²SCAN supercell, relaxed in a fixed cell", "program": "dft", "known_error": "In 25 pure metals the vacancy's energy was 0.3 eV from the measured one on average and up to 1.1 eV off, and five vacancies other than O's in compounds with a gap were 0.2 to 1.1 eV too low; no alloy or metallic compound was checked, and of magnetic compounds only two oxides, whose O vacancies were 0.3 and 0.9 eV too high."}, "notes": ["It is in a supercell of 80 atoms that repeats every 10.0 Å.", "In the compound the chemical potential of Zr is at most its element's, and wherever it is lower, the vacancy costs less by as much.", "Only the neutral defect was calculated, though in a crystal with a gap a charged one may cost less."], "caution": "Some of these results are doubtful; see the notes after them.", "values": {"formation_energy_with_its_atom_put_in_its_element_eV": 10.25, "the_same_with_no_atom_moved_eV": 13.06, "element_as": "ω-Zr (space group P6/mmm, lower in r²SCAN than its usual form)", "change_of_net_moment_muB": null}, "structure": {"origin_choice": 2, "cell": {"a": 4.457, "c": 9.209}, "sites": [["Mg", "4a", 0, 0.75, 0.125], ["Zr", "4b", 0, 0.25, 0.375], ["N", "8e", 0, 0.25, 0.1347]], "relaxed_in": "r²SCAN", "starting_structure": "a calculated one from the Materials Project"}, "ground_state": {"method": "r²SCAN", "program": "dft", "energy_above_hull_meV_per_atom": 0, "magnetic_order": "none"}, "notes_on_the_results": {"notes": ["Relaxing moves the nearest atoms: 6 N by 0.05 Å outwards on average. One Mg atom moves into the empty site and leaves its own, so the defect is an antisite beside a vacancy of Mg. The distances that shorten by 0.4 Å or more, to under 3.6 Å, are 1 Mg–Zr from 6.41 to 3.14 Å, 1 Mg–Zr from 4.60 to 3.15 Å, 2 Mg–N from 3.85 to 2.27 Å, 2 Mg–N from 5.05 to 2.30 Å, 4 Mg–Mg from 5.53 to 3.15 Å and 1 Mg–Mg from 4.46 to 3.22 Å.", "It has no moment. A state with 2.0 μB lies 0.05 eV lower in this cell. It was set aside, since it lies higher once each has its estimated correction for band filling. That estimate is rough for such a vacancy, so its moment is unsure. The crystal's gap in r²SCAN is 1.01 eV, and the vacancy leaves 4.0 holes in the valence band or near it. Electrons or holes crowd the band of so small a cell, and an estimate of that, 1.19 eV, has been taken off the energy. Even so, the vacancy's energy can lie 0.5 eV from a lone one's.", "Many real oxides, nitrides and halides trap a hole on one or two anions beside a cation's vacancy, and a functional without exact exchange tends to spread it. So such a vacancy's empty levels may lie much deeper in the gap, and nothing here shows that it is a shallow acceptor.", "A learned potential (PET-OMat) gave DFT its first guess. It also pushed the atoms around this vacancy to look for other minima, and the lowest that it reached in that way led DFT to a higher form. Five further starting structures for DFT had a new bond or two between the vacancy's anions. Those gave no clearly lower form. The potential also relaxed nearby atoms of other elements into the empty site. Only its lowest result was a further starting structure for DFT, with one Mg moved in from 3.2 Å away. That led to the lowest form. No run began with a new bond between the anions around the site that the Mg left, which might lower the form with the moved Mg. A form with the site still empty could persist behind a barrier, which wasn't calculated. Such a search can miss a still lower form. Also relaxed: the same site from its first guess, 0.63 eV higher (its largest move is N's 0.19 Å); the same site from a pushed guess, 0.74 eV higher, but 0.46 eV lower without our estimates for crowded bands (its largest move is N's 1.64 Å, its shortest new contact is N–N at 1.29 Å and its highest filled level lies about 0.4 eV above the valence band); the same site from a starting structure with bonded anions, 1.10 eV higher, but 0.12 eV lower without our estimates for crowded bands (its largest move is N's 1.69 Å, its shortest new contact is N–N at 1.27 Å and its highest filled level lies about 0.5 eV above the valence band); the same site from a starting structure with bonded anions, 1.43 eV higher; the same site from a starting structure with bonded anions, 5.23 eV higher. Part of that comparison is only on the relaxation's coarser k-points.", "The remaining notes are on the crystal's structure and ground state.", "At its size, the gap in r²SCAN is typically 20 to 40% too narrow, by our tests, and can be under half the real one."]}, "run_times": {"this_property": ["The learned potential PET-OMat, relaxations of a supercell with a vacancy (79 atoms, 1 defect position): 34 s on 16 vCPUs (Intel Xeon).", "r²SCAN relaxation in a fixed cell, 13 runs (79 atoms, 8 k-points): from 28 s (4 steps) to 2.7 min (spin-polarised, 10 steps) on 16 vCPUs, summing to 19 min.", "r²SCAN relaxation in a fixed cell, 2 runs (8 k-points): 1.7 min (79 atoms, 4 steps) and 7.5 min (80 atoms, 5 steps) on 4 vCPUs (Intel Xeon).", "r²SCAN single point, 22 runs (79 atoms): from 20 s (8 k-points) to 80 s (18 k-points, spin-polarised) on 16 vCPUs (AMD EPYC), summing to 18 min.", "r²SCAN single point, 7 runs: from 4 s (8 atoms, 80 k-points) to 8.1 min (79 atoms, 8 k-points, spin-polarised) on 4 vCPUs (Intel Xeon), summing to 20 min.", "Together these used 12 vCPU-hours.", "Its runs, timed or not, include those on the perfect crystal, but not any shared ones behind its element's energy.", "Besides those, the learned potential PET-OMat, relaxations with an atom of another element moved into the empty site: 6 min on 16 vCPUs (Intel Xeon), for 64 vacancies at once."]}}